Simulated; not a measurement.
{"title": "Te (adatom) + Ge (top layer) → Te (top layer) + Ge (adatom), on Ge(001)-2×1, with its path", "sort": "an adatom's exchange into the top layer", "process": "epitaxy on Ge from the vapour, or its doping, pretreatment or contamination", "equation": "Te (adatom) + Ge (top layer) → Te (top layer) + Ge (adatom)", "surface": "Ge(001)-2×1: rows of dimers, eight to a cell. It is clean. Before the step it holds one adatom, in the lowest place that was found outside the top layer. The displaced atom ends wherever the lowest path that was found leaves it, which needn't be its own lowest place.", "series": [{"series": "an adatom's exchange into the top layer, as the dopant changes (crystal: Ge; face: (001)-2×1; cover: none)", "what_changes": "the dopant", "here": "Te"}, {"series": "an adatom's exchange into the top layer, as the crystal changes (dopant: Te; face: (001)-2×1; cover: none)", "what_changes": "the crystal", "here": "Ge"}], "method": {"slab": "The slab has 7 atomic layers, and was built at the bulk's r²SCAN+rVV10 lattice constants. Its lowest two layers are held, as is the underside's ending of H. The top's reconstruction and cover were chosen, and weren't tested against others. For this record DFT relaxed all but the 64 held atoms of the slab's 145 (Ge₁₁₂H₃₂Te), in a periodic cell of 16.00 by 16.00 Å at 90° (2.56 nm²) that is 25 Å high.", "dft": "Plane-wave PAW DFT in our DFT code, with a cutoff of 510 eV (around which the plane waves fade out), the single k-point (0.25, 0.25), Gaussian smearing of 0.02 eV and a dipole correction. Structures were converged on r²SCAN+rVV10's own forces, to 0.03 eV/Å unless a doubt says otherwise, by our optimiser, in which a learned potential only chooses the next point. Each energy is then a single point with a search for lower electronic states, magnetic ones included. The values in HSE06-D3(BJ), rev-vdW-DF2 and RPBE are such single points on r²SCAN+rVV10's structures, and not those methods' own minima or saddles. RPBE has no dispersion term, so can put a state that dispersion binds, as it does a large adsorbed molecule, far too high.", "search": "Paths were searched with the potential PET-MAD (PET-MAD-S 1.6, learned from r²SCAN without spin), with D3(BJ) added. It relaxed 48 chains of images to 8 given ends, and found 44 paths, repeats included. DFT's path ran on past the finished exchange, to an end that was little or no lower, and that tail is left out. 7 of the lowest paths were then tried in DFT. The record gives one that runs downhill from the gas if there is one, and otherwise the lowest, preferring those without side reactions. Each saddle has a negative curvature in DFT, and was followed down on both sides. A lower path, or another reaction altogether, may exist.", "zero_point_terms": "They are harmonic, from the vibrations of 5 atoms at and around the reacting bonds, with all the others held. Each is for r²SCAN+rVV10's own states, and needn't suit a method whose value is between others. ", "warnings": "The optimiser's points go through the program's interface for dynamics, which can warn of a trajectory's energy whenever the search jumps to an unrelated structure. A real change of electronic state at a given structure shows against its single point, and is then listed as a doubt."}, "known_errors": ["This sort of step hasn't been checked against measurements. Where 17 of our saddles' energies from the gas were set against experiments, mostly for small molecules on silicon and metals, r²SCAN+rVV10 was off by 0.38 eV on average (70% of their mean size), and too low in 16. On the same structures the error was 0.30 eV (55%) in rev-vdW-DF2, 0.28 eV (51%) in RPBE.", "In 94 random steps of this kind, a second search with two to four times the tries found a path more than 0.1 eV lower, or one with no barrier, in 6, where barriers averaged 1.0 eV. Six slower ones hadn't ended, and neither search can find a mechanism that wasn't among its routes.", "On our structures, mostly of non-metals, VASP's single points repeated 133 of r²SCAN+rVV10's barriers to 0.008 eV on average (1% of their mean size), and 159 reaction energies to 0.012 eV (1%). A finer k-mesh moved such values by under 0.01 eV on average (under 1%), and by 0.17 eV at most.", "Energies are electronic ones, extrapolated to no smearing, with no zero-point, thermal or entropy terms and no spin–orbit coupling. They hold for this slab and coverage, and the slab's size wasn't varied for this case."], "reacting_bonds": {"site_and_mechanism": "the Te adatom takes a top Ge atom's place, and pushes it out onto the surface"}, "outcome": "6 saddles were found on the path.", "values": [{"quantity": "barrier", "definition": "The energy of saddle 3 less that of the surface before the step. It's the path's largest rise from a minimum to a later saddle. In HSE06-D3(BJ), another of the path's saddles or minima gives a larger value, which is the one given.", "eV": {"r²SCAN+rVV10": 1.06, "HSE06-D3(BJ)": 0.99, "rev-vdW-DF2": 0.7, "RPBE": 0.85}, "agreement": "The slab's 3 methods with dispersion span 0.36 eV, or 34% of r²SCAN+rVV10's value.", "zero_point_term_to_add_eV": {"r²SCAN+rVV10": -0.02}}, {"quantity": "reverse barrier", "definition": "The energy of saddle 3 less that of the path's end. It's the largest such rise on the way back from the path's end. In HSE06-D3(BJ), another of the path's saddles or minima gives a larger value, which is the one given.", "eV": {"r²SCAN+rVV10": 1.16, "HSE06-D3(BJ)": 1.12, "rev-vdW-DF2": 1.01, "RPBE": 1.02}, "agreement": "The slab's 3 methods with dispersion span 0.15 eV, or 13% of r²SCAN+rVV10's value.", "zero_point_term_to_add_eV": {"r²SCAN+rVV10": -0.01}}, {"quantity": "reaction energy", "definition": "The energy of the path's end less that of the surface before the step. It's negative where the step releases energy. The product is the minimum in which this path ends, and may not be the lowest.", "eV": {"r²SCAN+rVV10": -0.09, "HSE06-D3(BJ)": -0.12, "rev-vdW-DF2": -0.31, "RPBE": -0.17}, "agreement": "The slab's 3 methods with dispersion agree on the sign, and span 0.22 eV. RPBE, without dispersion, has the same sign as r²SCAN+rVV10.", "zero_point_term_to_add_eV": {"r²SCAN+rVV10": -0.01}}], "rate_constants": {"about": "log₁₀ of rates in s⁻¹ over one saddle at one site, by harmonic transition-state theory. Each takes its method's energies, and r²SCAN+rVV10's quantum vibrations of the atoms that the zero-point terms cover, with those under 50 cm⁻¹ raised to that. The spread is that of the methods with dispersion. It isn't the whole error, since tunnelling, other paths, anharmonic motion and the other atoms' entropy are left out. None is given where a barrier is too low for the theory, or from a molecule that the method binds by under 3kT. They haven't been checked against measurements, and aren't rates of growth or etching.", "tables": [{"of": "From the surface before the step over saddle 3. In HSE06-D3(BJ) another saddle or minimum gives a larger rise, so there the step is probably slower.", "rates": [{"celsius": 300, "log10_per_second": {"r²SCAN+rVV10": 3.6, "HSE06-D3(BJ)": 5.0, "rev-vdW-DF2": 6.8, "RPBE": 5.4}, "spread_in_decades": 3.2}, {"celsius": 400, "log10_per_second": {"r²SCAN+rVV10": 5.0, "HSE06-D3(BJ)": 6.2, "rev-vdW-DF2": 7.7, "RPBE": 6.6}, "spread_in_decades": 2.7}, {"celsius": 500, "log10_per_second": {"r²SCAN+rVV10": 6.0, "HSE06-D3(BJ)": 7.1, "rev-vdW-DF2": 8.3, "RPBE": 7.4}, "spread_in_decades": 2.3}]}, {"of": "Backwards from the path's end over saddle 3. In HSE06-D3(BJ) another saddle or minimum gives a larger rise, so there the step is probably slower. ", "rates": [{"celsius": 300, "log10_per_second": {"r²SCAN+rVV10": 2.6, "HSE06-D3(BJ)": 3.8, "rev-vdW-DF2": 3.9, "RPBE": 3.8}, "spread_in_decades": 1.3}, {"celsius": 400, "log10_per_second": {"r²SCAN+rVV10": 4.1, "HSE06-D3(BJ)": 5.1, "rev-vdW-DF2": 5.2, "RPBE": 5.1}, "spread_in_decades": 1.1}, {"celsius": 500, "log10_per_second": {"r²SCAN+rVV10": 5.3, "HSE06-D3(BJ)": 6.1, "rev-vdW-DF2": 6.2, "RPBE": 6.1}, "spread_in_decades": 0.9}]}]}, "states": {"about": "All of these are r²SCAN+rVV10's, unless a key names another method. An atom's number is its place in the cell, and a bonded neighbour is any atom within about 1.3 times the sum of the covalent radii, which at a saddle can be a mere contact. Energies count from the surface before the step, with any arriving gas far away. An imaginary wavenumber is from DFT's curvature along a direction that the optimiser's model gave, so its size is a lower limit. Bader's charges are left out where their basins were doubtful, and on a slab with covalent bonds between like atoms, where their signs can mislead. Löwdin's are on another scale, and are too positive by the electrons that their orbitals miss, as their mean shows. Atoms' moments are Hirshfeld's. A slab's gap and edges are those of the whole thin slab at its k-points, surface states and underside included, so they aren't the material's own. Those points omit Γ, so they can overstate even the slab's gap, and serve only to compare states. The dipole is the whole cell's, and is positive where its positive end is on top.", "in_order": [{"state": "the surface before the step", "is": "a minimum", "energy_eV": 0.0, "bonded_neighbours_Å": {"Ge12": "Ge11 2.46, Ge28 2.46, Ge24 2.46, Te145 2.63", "Te145": "Ge11 2.58, Ge12 2.63"}, "loewdin_charges_e": {"Ge12": 0.04, "Te145": -0.04, "mean of all atoms": 0.03}, "gap_eV": {"r²SCAN+rVV10": 0.75, "HSE06-D3(BJ)": 1.1}, "band_edges_from_the_vacuum_eV": {"r²SCAN+rVV10": {"highest_filled": -5.21, "lowest_empty": -4.46}, "HSE06-D3(BJ)": {"highest_filled": -5.32, "lowest_empty": -4.21}}, "dipole_e_Å": -0.19}, {"state": "the path's start", "is": "a minimum", "energy_eV": 0.0}, {"state": "saddle 1", "is": "a saddle", "energy_eV": 0.31, "imaginary_wavenumber_per_cm": 70, "bonded_neighbours_Å": {"Ge12": "Ge24 2.46, Ge28 2.46, Te145 2.51", "Te145": "Ge12 2.51, Ge11 2.63"}, "loewdin_charges_e": {"Ge12": 0.09, "Te145": 0.05, "mean of all atoms": 0.03}, "gap_eV": {"r²SCAN+rVV10": 0.65, "HSE06-D3(BJ)": 0.97}, "dipole_e_Å": -0.12, "other_bonds_since_the_reactants": "Ge11–Ge12 parted"}, {"state": "intermediate 1", "is": "a minimum", "energy_eV": 0.27, "other_bonds_since_the_reactants": "Ge11–Ge12 parted"}, {"state": "saddle 2", "is": "a saddle", "energy_eV": 0.9, "imaginary_wavenumber_per_cm": 32, "bonded_neighbours_Å": {"Ge12": "Ge28 2.47, Ge24 2.62, Te145 2.60", "Te145": "Ge12 2.60, Ge11 2.63, Ge24 3.18"}, "loewdin_charges_e": {"Ge12": -0.02, "Te145": 0.18, "mean of all atoms": 0.03}, "gap_eV": {"r²SCAN+rVV10": 0.54, "HSE06-D3(BJ)": 0.77}, "dipole_e_Å": -0.17, "other_bonds_since_the_reactants": "Ge24–Te145 formed, and Ge11–Ge12 parted"}, {"state": "intermediate 2", "is": "a minimum", "energy_eV": 0.89, "other_bonds_since_the_reactants": "Ge24–Te145 formed, and Ge11–Ge12 parted"}, {"state": "saddle 3", "is": "a saddle", "energy_eV": 1.06, "imaginary_wavenumber_per_cm": 52, "bonded_neighbours_Å": {"Ge12": "Ge28 2.41, Te145 2.63", "Te145": "Ge12 2.63, Ge11 2.70, Ge24 2.81"}, "loewdin_charges_e": {"Ge12": 0.08, "Te145": 0.21, "mean of all atoms": 0.03}, "gap_eV": {"r²SCAN+rVV10": 0.69, "HSE06-D3(BJ)": 1.05}, "dipole_e_Å": -0.13, "other_bonds_since_the_reactants": "Ge24–Te145 formed, and Ge11–Ge12 and Ge12–Ge24 parted"}, {"state": "intermediate 3", "is": "a minimum", "energy_eV": 0.88, "other_bonds_since_the_reactants": "Ge12–Ge16 and Ge24–Te145 formed, and Ge11–Ge12 and Ge12–Ge24 parted"}, {"state": "saddle 4", "is": "a saddle", "energy_eV": 0.96, "imaginary_wavenumber_per_cm": 30, "bonded_neighbours_Å": {"Ge12": "Ge28 2.49, Ge16 2.52, Te145 2.79", "Te145": "Ge11 2.73, Ge12 2.79, Ge24 2.82"}, "loewdin_charges_e": {"Ge12": 0.02, "Te145": 0.19, "mean of all atoms": 0.03}, "moments_muB": {"cell": 0.0, "Ge15": -0.36, "Ge28": 0.15}, "gap_eV": {"r²SCAN+rVV10": 0.4, "HSE06-D3(BJ)": 0.68}, "dipole_e_Å": -0.14, "other_bonds_since_the_reactants": "Ge12–Ge16 and Ge24–Te145 formed, and Ge11–Ge12 and Ge12–Ge24 parted"}, {"state": "intermediate 4", "is": "a minimum", "energy_eV": 0.62, "other_bonds_since_the_reactants": "Ge12–Ge16, Ge24–Te145 and Ge28–Te145 formed, and Ge11–Ge12 and Ge12–Ge24 parted"}, {"state": "saddle 5", "is": "a saddle", "energy_eV": 0.64, "imaginary_wavenumber_per_cm": 37, "bonded_neighbours_Å": {"Ge12": "Ge16 2.38, Ge28 2.55", "Te145": "Ge28 2.67, Ge24 2.76, Ge11 2.86"}, "loewdin_charges_e": {"Ge12": 0.12, "Te145": 0.18, "mean of all atoms": 0.03}, "gap_eV": {"r²SCAN+rVV10": 0.63, "HSE06-D3(BJ)": 0.97}, "dipole_e_Å": -0.13, "other_bonds_since_the_reactants": "Ge12–Ge16, Ge24–Te145 and Ge28–Te145 formed, and Ge11–Ge12, Ge12–Ge24 and Ge12–Te145 parted"}, {"state": "intermediate 5", "is": "a minimum", "energy_eV": 0.13, "other_bonds_since_the_reactants": "Ge12–Ge16, Ge12–Ge32, Ge16–Ge27, Ge16–Ge31, Ge24–Te145 and Ge28–Te145 formed, and Ge11–Ge12, Ge12–Ge24, Ge12–Te145, Ge16–Ge28 and Ge16–Ge32 parted"}, {"state": "saddle 6", "is": "a saddle", "energy_eV": 0.97, "imaginary_wavenumber_per_cm": 22, "bonded_neighbours_Å": {"Ge12": "Ge16 2.48, Ge28 2.79", "Te145": "Ge28 2.67, Ge24 2.70, Ge11 2.85"}, "loewdin_charges_e": {"Ge12": 0.16, "Te145": 0.18, "mean of all atoms": 0.03}, "moments_muB": {"cell": 0.0, "Ge15": -0.53, "Ge12": 0.29, "Ge13": 0.29}, "gap_eV": {"r²SCAN+rVV10": 0.5, "HSE06-D3(BJ)": 0.73}, "dipole_e_Å": -0.1, "other_bonds_since_the_reactants": "Ge12–Ge16, Ge24–Te145 and Ge28–Te145 formed, and Ge11–Ge12, Ge12–Ge24 and Ge12–Te145 parted"}, {"state": "the path's end", "is": "a minimum", "energy_eV": -0.09, "bonded_neighbours_Å": {"Ge12": "Ge13 2.48, Ge25 2.57, Ge9 2.58", "Te145": "Ge24 2.68, Ge28 2.68, Ge11 2.84"}, "loewdin_charges_e": {"Ge12": 0.07, "Te145": 0.17, "mean of all atoms": 0.03}, "gap_eV": {"r²SCAN+rVV10": 0.67, "HSE06-D3(BJ)": 1.0}, "dipole_e_Å": -0.12, "other_bonds_since_the_reactants": "Ge9–Ge12, Ge12–Ge13, Ge12–Ge25, Ge24–Te145 and Ge28–Te145 formed, and Ge11–Ge12, Ge12–Ge24, Ge12–Ge28 and Ge12–Te145 parted"}]}, "structures": {"about": "Positions in Å of the reacting groups and the atoms that hold them, with the vacuum along +z. The slab is periodic in its plane, so two bonded atoms may be printed a cell apart. The minima and saddles are r²SCAN+rVV10's.", "the path's start": "Ge9 16.62 8.00 15.74; Ge11 8.90 8.00 15.15; Ge12 11.36 8.00 15.15; Ge13 16.99 12.00 14.91; Ge16 11.44 12.01 15.79; Ge24 11.91 5.83 14.13; Ge25 16.09 9.87 14.12; Ge28 11.91 10.17 14.13; Te145 10.07 8.00 17.45", "saddle 1": "Ge9 16.62 8.00 15.75; Ge11 8.26 8.00 15.57; Ge12 11.30 8.00 15.14; Ge13 16.99 12.00 14.92; Ge16 11.43 12.01 15.80; Ge24 11.88 5.84 14.13; Ge25 16.08 9.87 14.13; Ge28 11.88 10.17 14.13; Te145 10.16 8.00 17.38", "saddle 2": "Ge9 16.61 8.02 15.75; Ge11 7.79 8.02 15.70; Ge12 12.49 8.05 15.45; Ge13 16.99 12.00 14.91; Ge16 11.41 11.95 15.68; Ge24 11.90 5.85 14.16; Ge25 16.08 9.88 14.11; Ge28 11.96 10.06 14.11; Te145 10.20 7.29 16.43", "saddle 3": "Ge9 16.61 8.05 15.75; Ge11 8.13 7.93 15.76; Ge12 12.77 8.80 15.82; Ge13 17.00 12.01 14.91; Ge16 11.44 11.95 15.71; Ge24 11.80 5.76 14.19; Ge25 16.08 9.90 14.10; Ge28 11.96 10.12 13.98; Te145 10.69 7.26 16.29", "saddle 4": "Ge9 16.62 8.02 15.74; Ge11 8.25 7.97 15.81; Ge12 12.50 10.09 16.35; Ge13 16.98 12.00 14.91; Ge16 11.04 11.94 15.45; Ge24 11.84 5.88 14.12; Ge25 16.09 9.88 14.11; Ge28 12.02 10.02 13.91; Te145 10.96 7.78 16.01", "saddle 5": "Ge9 16.63 7.99 15.75; Ge11 8.56 8.07 15.78; Ge12 12.81 10.99 16.08; Ge13 16.97 11.99 14.91; Ge16 10.77 12.04 15.49; Ge24 11.90 5.78 14.05; Ge25 16.10 9.85 14.12; Ge28 11.95 10.04 13.88; Te145 11.41 8.03 15.56", "saddle 6": "Ge9 16.58 8.01 15.70; Ge11 8.61 7.99 15.79; Ge12 13.56 11.08 16.05; Ge13 16.43 11.96 15.20; Ge16 11.38 12.10 15.47; Ge24 11.89 5.82 14.04; Ge25 16.09 9.84 14.03; Ge28 12.01 10.07 13.97; Te145 11.45 8.01 15.57", "the path's end": "Ge9 16.73 8.12 15.51; Ge11 8.64 8.01 15.78; Ge12 15.37 10.17 16.30; Ge13 16.92 11.87 15.38; Ge16 11.41 11.98 15.73; Ge24 11.87 5.82 14.05; Ge25 16.09 9.95 13.84; Ge28 11.91 10.17 14.04; Te145 11.47 8.00 15.56"}, "run_times": ["relaxations with the learned potential PET-MAD and D3(BJ), 5 runs (145 atoms): 67 to 218 s each on 8 vCPUs (AMD EPYC).", "r²SCAN+rVV10 relaxation in our DFT code, with the learned potential PET-MAD choosing the steps, 11 runs (145 atoms): 158 to 734 s each on 16 vCPUs (AMD EPYC, Intel Xeon).", "r²SCAN+rVV10 single point in our DFT code, with a search for lower electronic states, 41 runs (145 atoms): 202 to 1,384 s each on 16 vCPUs (AMD EPYC, AMD EPYC 9755, Intel Xeon, Intel Xeon 6975P-C, Intel Xeon Platinum 8375C).", "search for the step's paths with the learned potential PET-MAD and D3(BJ), 2 runs (145 atoms): 6,866 to 10,112 s each on 16 vCPUs (AMD EPYC, Intel Xeon).", "r²SCAN+rVV10 search for saddles and their ends in our DFT code, with the learned potential PET-MAD choosing the steps, 3 runs (145 atoms): 30,485 to 43,122 s each on 16 vCPUs (Intel Xeon).", "search for the lowest product with the learned potential PET-MAD and D3(BJ) (145 atoms): 141 s on 16 vCPUs (AMD EPYC).", "rev-vdW-DF2 single point in our DFT code, with a search for lower electronic states, 2 runs (145 atoms): 224 to 228 s each on 16 vCPUs (AMD EPYC).", "RPBE single point in our DFT code, with a search for lower electronic states, 2 runs (145 atoms): 173 to 228 s each on 16 vCPUs (AMD EPYC).", "HSE06-D3(BJ) single point in our DFT code, with a search for lower electronic states, 2 runs (145 atoms): 38 to 40 s each on one H100.", "r²SCAN+rVV10 force constants by finite differences in our DFT code, 9 runs (145 atoms): 705 to 8,859 s each on 16 vCPUs (AMD EPYC, Intel Xeon, Intel Xeon 6975P-C).", "rev-vdW-DF2 single points on 7 structures in our DFT code, with a search for lower electronic states (145 atoms): 2,212 s on 16 vCPUs (Intel Xeon).", "RPBE single points on 7 structures in our DFT code, with a search for lower electronic states (145 atoms): 4,598 s on 16 vCPUs (AMD EPYC).", "HSE06-D3(BJ) single points on 7 structures in our DFT code, with a search for lower electronic states (145 atoms): 295 s on one H100."]}